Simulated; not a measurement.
{"formula": "GdNiP", "space_group": "P6_3/mmc", "property": "surface energy and work function", "of": {"face": "(0 0 0 1)", "termination": "half a plane of Gd, with NiP at 1.98 Å beneath it as cut", "pattern": "1 of 2 that end so"}, "method": {"name": "r²SCAN on a slab", "program": "dft", "known_error": "In our r²SCAN tests on four faces of Fe and Ni, work functions were 0.25 to 1.0 eV too low, and Fe's mean surface energy matched measurement; other magnets' are untested."}, "notes": ["The slab was started in the crystal's magnetic order, and no other was tried at the face.", "The surface stress is rough: in our test on one face of a metal, it went from 0.8 to 1.9 N/m with the mesh and the thickness.", "The moments are sizes, for each element's outermost atoms, however deep those lie. Each is within a sphere whose radius is about 0.4 of its atom's shortest bond, so a change in that bond at the face changes the value by that alone.", "The cut leaves half of one plane on each side, and a face that ends in a whole plane can have very different values.", "The cut breaks 22.9 Gd–Ni (2.98 Å) and 22.9 Gd–P (3.00 Å) bonds per nm², for the two new faces together.", "The slab is bare and stoichiometric. A learned potential (PET-OMat, with Tb for Gd) chose its cut and starting positions, from which r²SCAN relaxed it. A reconstruction may have been missed, and no other thickness was tried.", "The remaining notes are on the crystal's structure and ground state.", "r²SCAN can choose the wrong magnetic order in a metal."], "values": {"surface_energy_J_per_m2": 1.82, "work_function_eV": 2.89, "tensile_surface_stress_averaged_over_directions_N_per_m": 0.2, "outer_atoms_move_out_from_slab_middle_A": {"Gd": -0.32}, "moment_within_spheres_of_topmost_atoms_μB": {"Gd": 7.11}, "their_moment_within_spheres_in_the_crystal_μB": {"Gd": 7.12}}, "structure": {"cell": {"a": 3.887, "c": 15.821}, "sites": [["Gd", "2a", 0, 0, 0], ["Gd", "2b", 0, 0, 0.25], ["Ni", "4f", "1/3", "2/3", 0.1259], ["P", "4f", "1/3", "2/3", 0.624]], "relaxed_in": "r²SCAN", "starting_structure": "a calculated one from the Open Quantum Materials Database", "slab": {"atoms": 24, "thickness_A": 15.8, "surface_cell": {"a": 3.89, "b": 6.73, "gamma": 90.0}}}, "ground_state": {"method": "r²SCAN", "program": "dft", "energy_above_hull_meV_per_atom": 0, "magnetic_order": "ferromagnetic"}, "notes_on_the_results": {"notes": ["Another cut of this face gives 1.81 J/m², as the mean of its two sides.", "Another cut of this face gives 1.85 J/m²."]}, "run_times": {"this_property": ["The learned potential PET-OMat, first guess at the structure, which DFT may not use (12 atoms): 17 s on 4 vCPUs (AMD EPYC).", "The learned potential PET-OMat, screening and relaxations of candidate slabs, 3 runs (at most 96 atoms): from 26 s (1 face) to 3.5 min (13 faces) on 16 vCPUs, summing to 4.8 min.", "r²SCAN relaxation in a fixed cell, 6 runs (spin-polarised, cell with vacuum): from 22 s (12 atoms, 100 k-points, 4 steps) to 4.2 min (60 atoms, 20 k-points, 5 steps) on 16 vCPUs (AMD EPYC), summing to 14 min.", "r²SCAN single point, 8 runs (spin-polarised): from 23 s (12 atoms, 196 k-points, cell with vacuum) to 4.9 min (60 atoms, 42 k-points, cell with vacuum) on 16 vCPUs (AMD EPYC), summing to 18 min.", "r²SCAN single point (12 atoms, 1,092 k-points, spin-polarised): 3.0 min on 16 vCPUs (AMD EPYC).", "r²SCAN single point (24 atoms, 630 k-points, spin-polarised): 6 s on one H100 GPU.", "Together these used 11 vCPU-hours and 6 s of an H100.", "These runs were for 6 cuts of its faces together."]}}